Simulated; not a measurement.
{"material": "amorphous SiO₂/largely crystalline HfO₂ with an oxide layer of 75% Ga and 25% Sc", "family": "dipole layers between amorphous silica and largely crystalline hafnia", "design": {"dopant": "Sc", "codopant": "Ga", "share": 75}, "added_cations_1e14_per_cm2": {"Ga": 5.44, "Sc": 1.81}, "method": "Learned potentials made this structure. NEP89 quenched the two films, and PET-MAD relaxed them, and then, with every mass set to 25 u, melted the middle of the stack at 5000 K, held it at 3200 K for 4.5 ps, cooled it to 1400 K in 9 ps and then to 100 K, and relaxed it. r²SCAN at 500 eV (PAW, Γ point, dipole correction) then relaxed it for up to 12 steps, towards 0.12 eV/Å. Atoms tagged 0 stayed where the potentials put them, and those tagged 2 moved as one body. The undoped stacks' and crystalline oxides' values were calculated beforehand in the DFT code, with the same PAW files. A threshold shift is the vacuum step of a blank, which is the same stack with a layer of HfO₂, less this stack's.", "check_against_measurements": "This method missed its check: for six elements, differences between mean shifts were 0.32 V off, where 0.25 was allowed and predicting no change gives 0.44. That supports a large change's direction, and not its size. The other quantities are unchecked. No measured shift was compared for Ga. Measured with Sc alone, in other stacks: −0.05 V for a whole film of its oxide, with fixed charge taken out (Adachi et al., ECS Transactions 11(4), 157, 2007).", "limits": "There is no silicon channel, gate metal or fixed charge, and the layer was put at the interface by hand. The potentials have no explicit long-range electrostatics. PET-MAD's energies favour large dipoles more than r²SCAN's do, so it probably exaggerates differences between layers. The slab's free faces can set its gap. The melt's height is fixed by an assumed volume for each oxide, which the added thickness mostly repeats.", "note": "This is one small glass. Its step scatters from glass to glass by 0.6 to 1.2 V, depending on the layer, so only the mean of many is a prediction. A state's shares are as the DFT code divides it among the atoms, and another division would give other shares.", "zero_of_the_shifts": "The blank only adds HfO₂ to HfO₂, which should shift nothing, yet its vacuum step lies 0.26 ± 0.05 V from that of the stack with no layer, for an unknown cause. So the zero of these shifts is unsure by about that much, and those from the blank were mostly more negative than the measured ones.", "threshold_shift_of_all_cells_V": {"mean": 0.043, "standard_error": 0.068, "cells": 127, "mean_from_the_stack_with_no_layer": 0.308}, "r2SCAN": {"vacuum_step_hafnia_less_silica_eV": -0.853, "slab_gap_eV": 4.016, "highest_filled_state_shares": {"Si": 0.0, "O": 0.95, "Hf": 0.05, "Ga": 0.0, "Sc": 0.0}, "lowest_empty_state_shares": {"Si": 0.04, "O": 0.57, "Hf": 0.08, "Ga": 0.24, "Sc": 0.07}, "threshold_shift_V": -0.552, "largest_force_left_eV_per_angstrom": 0.117, "dopants": {"Ga": {"effective_coordination_number": 3.9, "oxygen_bond_angstrom": 1.846, "share_of_its_oxygens_on_Si": 0.45, "share_of_its_oxygens_on_Hf": 0.45}, "Sc": {"effective_coordination_number": 4.7, "oxygen_bond_angstrom": 2.054, "share_of_its_oxygens_on_Si": 0.64, "share_of_its_oxygens_on_Hf": 0.27}}, "Si_O_Si_bridges": 41, "oxygens_on_one_Si": 15, "O_O_bonds": 0}, "structure_from_the_learned_potentials": {"cell_angstrom": [10.5, 10.5, 28.0], "elements": "Si O Si O O Si Si O Si O O O O Si O Si O O O O Si O Si O O Si Si Si O O O O Si O O Si O O O Si O O O Si O Si O O O O O O O Si Si O O O O O O O Si Si Si O Si O O Si O O O Hf O O O Hf Hf O Hf O O O O O O O O O O Hf O O O Hf O O O Hf O O O O O Hf O O O Hf O Hf O Hf Hf O Hf O O O O O Hf Hf O Hf Hf O O O Hf O Hf Hf O O Hf O O O Hf O Hf Hf Ga O O O O Ga Ga O O O Ga Ga O O O Ga O O Sc Sc", "tags": "00001100011011111111101000011110101011010100110101001100111000000000110012211121221212212221111111212211222122122122121112221111221221122122211111111111111111111111", "positions_angstrom": [[4.75, 7.036, 8.436], [2.42, 5.132, 5.69], [0.911, 1.338, 5.955], [9.968, 1.146, 5.186], [8.266, 0.14, 11.826], [7.317, 5.622, 9.114], [4.015, 5.354, 6.068], [6.361, 6.863, 8.646], [9.177, 10.267, 5.619], [10.21, 8.142, 9.606], [5.09, 0.998, 12.162], [8.077, 5.046, 7.789], [1.953, 7.682, 15.231], [4.124, 0.809, 10.846], [6.603, 4.548, 10.11], [8.869, 7.796, 10.396], [3.047, 4.581, 10.019], [7.873, 9.005, 9.957], [4.604, 0.859, 9.304], [2.129, 8.676, 9.294], [1.628, 4.627, 9.234], [4.184, 5.686, 7.677], [3.049, 8.354, 10.602], [8.884, 2.545, 7.901], [4.571, 6.675, 5.28], [6.017, 2.934, 6.043], [1.333, 4.062, 6.284], [8.18, 0.083, 10.198], [2.343, 7.672, 11.891], [0.375, 9.577, 12.986], [3.577, 9.81, 11.05], [9.097, 10.41, 7.259], [0.613, 3.374, 11.846], [2.568, 8.235, 5.299], [3.146, 2.087, 10.951], [8.727, 3.839, 6.928], [2.493, 0.141, 13.448], [7.079, 1.036, 9.523], [7.56, 3.459, 5.838], [1.037, 6.242, 15.483], [10.188, 4.301, 6.29], [7.07, 2.838, 12.185], [1.618, 2.688, 5.449], [0.97, 7.788, 8.652], [1.218, 6.173, 8.886], [0.971, 0.632, 13.341], [4.386, 8.223, 7.376], [0.576, 1.75, 12.214], [6.209, 0.022, 7.295], [9.613, 0.64, 9.663], [0.701, 8.116, 7.117], [10.209, 9.089, 5.099], [0.598, 3.778, 10.219], [3.307, 3.672, 11.335], [6.171, 10.5, 5.665], [0.667, 1.459, 7.555], [8.445, 6.295, 10.06], [4.739, 4.045, 11.945], [4.184, 7.381, 9.925], [5.818, 1.536, 5.204], [7.659, 10.104, 5.089], [1.819, 3.884, 7.805], [4.148, 8.184, 5.753], [5.887, 1.155, 8.404], [1.2, 8.951, 5.813], [4.926, 4.071, 5.65], [9.696, 1.158, 8.145], [5.078, 9.391, 5.164], [9.898, 4.145, 12.541], [6.354, 4.184, 11.709], [1.77, 10.483, 5.825], [5.759, 2.565, 7.614], [1.683, 7.92, 19.154], [4.368, 2.686, 22.487], [0.367, 9.69, 20.898], [4.409, 3.121, 17.499], [5.04, 4.408, 15.22], [3.351, 1.069, 17.19], [7.034, 7.936, 21.384], [5.74, 10.34, 14.285], [4.37, 6.185, 22.486], [3.224, 0.937, 22.908], [7.048, 9.197, 17.018], [5.667, 7.935, 22.856], [7.433, 6.21, 17.519], [0.37, 6.188, 20.898], [5.618, 9.689, 20.9], [10.224, 5.92, 16.498], [0.415, 4.436, 22.853], [8.144, 2.686, 21.095], [8.146, 6.187, 21.093], [3.275, 4.546, 16.537], [6.913, 8.03, 19.292], [4.462, 8.079, 18.911], [0.156, 6.643, 14.013], [0.453, 6.142, 18.667], [1.629, 4.473, 19.231], [4.195, 0.815, 18.984], [8.474, 4.436, 22.906], [5.77, 6.298, 18.778], [5.615, 2.688, 20.9], [3.226, 7.937, 22.908], [2.022, 2.695, 17.207], [9.63, 4.587, 18.695], [0.364, 2.685, 20.896], [9.619, 2.685, 22.483], [3.223, 4.437, 22.911], [2.061, 9.843, 17.402], [5.665, 4.435, 22.856], [9.622, 9.685, 22.486], [1.174, 1.038, 19.235], [9.619, 6.185, 22.483], [0.418, 0.937, 22.855], [5.846, 2.555, 15.804], [1.783, 4.437, 21.382], [2.896, 9.687, 21.096], [3.082, 7.985, 17.492], [5.618, 6.186, 20.899], [1.95, 6.219, 17.208], [9.709, 2.742, 16.906], [7.548, 2.007, 14.911], [8.476, 0.938, 22.911], [4.37, 9.687, 22.485], [7.033, 0.936, 21.385], [3.957, 1.756, 15.244], [0.488, 9.696, 18.684], [5.659, 9.828, 18.619], [9.655, 10.438, 17.426], [2.893, 2.687, 21.098], [2.897, 6.185, 21.096], [5.834, 2.502, 18.813], [5.666, 0.938, 22.858], [1.782, 0.936, 21.381], [8.606, 4.559, 16.893], [9.774, 7.9, 18.467], [8.145, 9.687, 21.102], [1.784, 7.936, 21.382], [6.921, 0.859, 19.313], [8.476, 7.934, 22.91], [0.417, 7.938, 22.854], [7.032, 4.436, 21.382], [6.37, 4.445, 19.343], [9.203, 0.995, 15.833], [0.534, 2.875, 18.576], [1.423, 7.985, 13.426], [5.968, 7.4, 14.771], [5.675, 1.029, 17.1], [4.404, 9.378, 16.676], [6.844, 5.424, 12.689], [8.102, 7.936, 17.816], [4.157, 0.602, 13.804], [1.932, 4.922, 15.118], [4.381, 6.064, 17.348], [8.958, 7.735, 12.059], [9.038, 9.325, 12.978], [5.91, 9.004, 15.544], [8.037, 5.117, 14.976], [2.076, 3.903, 12.368], [7.053, 3.283, 17.248], [6.253, 5.67, 14.536], [8.413, 10.11, 14.444], [0.329, 1.072, 14.75], [7.045, 1.11, 13.127], [8.97, 5.652, 13.226]]}, "structure_after_r2SCAN": {"cell_angstrom": [10.5, 10.5, 28.0], "elements": "Si O Si O O Si Si O Si O O O O Si O Si O O O O Si O Si O O Si Si Si O O O O Si O O Si O O O Si O O O Si O Si O O O O O O O Si Si O O O O O O O Si Si Si O Si O O Si O O O Hf O O O Hf Hf O Hf O O O O O O O O O O Hf O O O Hf O O O Hf O O O O O Hf O O O Hf O Hf O Hf Hf O Hf O O O O O Hf Hf O Hf Hf O O O Hf O Hf Hf O O Hf O O O Hf O Hf Hf Ga O O O O Ga Ga O O O Ga Ga O O O Ga O O Sc Sc", "tags": "00001100011011111111101000011110101011010100110101001100111000000000110012211121221212212221111111212211222122122122121112221111221221122122211111111111111111111111", "positions_angstrom": [[4.75, 7.036, 8.436], [2.42, 5.132, 5.69], [0.911, 1.338, 5.955], [9.968, 1.146, 5.186], [8.216, 0.214, 11.774], [7.347, 5.663, 9.102], [4.015, 5.354, 6.068], [6.361, 6.863, 8.646], [9.177, 10.267, 5.619], [10.244, 8.19, 9.622], [5.136, 1.196, 11.996], [8.077, 5.046, 7.789], [1.999, 8.193, 15.056], [4.105, 0.924, 10.767], [6.605, 4.606, 10.07], [8.865, 7.89, 10.362], [3.06, 4.686, 9.976], [7.863, 9.063, 9.864], [4.553, 0.892, 9.219], [2.154, 8.71, 9.207], [1.643, 4.675, 9.202], [4.184, 5.686, 7.677], [3.077, 8.462, 10.522], [8.884, 2.545, 7.901], [4.571, 6.675, 5.28], [6.017, 2.934, 6.043], [1.333, 4.062, 6.284], [8.158, 0.128, 10.166], [2.332, 7.801, 11.787], [0.402, 9.88, 12.88], [3.566, 9.922, 10.999], [9.097, 10.41, 7.259], [0.614, 3.576, 11.812], [2.568, 8.235, 5.299], [3.138, 2.217, 10.874], [8.727, 3.839, 6.928], [2.544, 0.454, 13.357], [7.055, 1.092, 9.527], [7.56, 3.459, 5.838], [1.113, 6.75, 15.35], [10.188, 4.301, 6.29], [7.105, 3.095, 12.206], [1.618, 2.688, 5.449], [0.97, 7.788, 8.652], [1.21, 6.196, 8.837], [1.012, 0.912, 13.268], [4.386, 8.223, 7.376], [0.517, 1.962, 12.13], [6.209, 0.022, 7.295], [9.606, 0.664, 9.663], [0.701, 8.116, 7.117], [10.209, 9.089, 5.099], [0.585, 3.902, 10.186], [3.325, 3.79, 11.296], [6.171, 10.5, 5.665], [0.667, 1.459, 7.555], [8.461, 6.374, 10.05], [4.744, 4.194, 11.915], [4.212, 7.449, 9.914], [5.818, 1.536, 5.204], [7.659, 10.104, 5.089], [1.819, 3.884, 7.805], [4.148, 8.184, 5.753], [5.887, 1.155, 8.404], [1.2, 8.951, 5.813], [4.926, 4.071, 5.65], [9.696, 1.158, 8.145], [5.078, 9.391, 5.164], [9.95, 4.408, 12.515], [6.353, 4.39, 11.68], [1.77, 10.483, 5.825], [5.759, 2.565, 7.614], [1.815, 8.533, 18.951], [4.514, 3.341, 22.258], [0.514, 10.344, 20.67], [4.498, 3.686, 17.28], [5.103, 4.957, 15.04], [3.424, 1.67, 17.003], [7.18, 8.591, 21.155], [5.785, 10.801, 14.184], [4.517, 6.84, 22.257], [3.371, 1.592, 22.68], [7.147, 9.787, 16.812], [5.813, 8.589, 22.628], [7.564, 6.846, 17.308], [0.516, 6.843, 20.67], [5.765, 10.343, 20.671], [10.305, 6.456, 16.36], [0.562, 5.091, 22.624], [8.29, 3.341, 20.866], [8.293, 6.841, 20.864], [3.375, 5.127, 16.362], [7.06, 8.674, 19.074], [4.594, 8.702, 18.71], [0.19, 7.052, 13.892], [0.556, 6.74, 18.475], [1.769, 5.091, 19.004], [4.286, 1.411, 18.788], [8.621, 5.091, 22.678], [5.908, 6.94, 18.559], [5.762, 3.342, 20.671], [3.373, 8.592, 22.679], [2.122, 3.314, 16.994], [9.737, 5.169, 18.54], [0.511, 3.34, 20.667], [9.766, 3.34, 22.254], [3.37, 5.092, 22.682], [2.172, 10.436, 17.189], [5.812, 5.09, 22.627], [9.769, 10.34, 22.258], [1.318, 1.66, 19.0], [9.766, 6.84, 22.255], [0.564, 1.592, 22.627], [5.927, 3.079, 15.572], [1.929, 5.091, 21.154], [3.043, 10.342, 20.868], [3.198, 8.56, 17.304], [5.765, 6.84, 20.67], [2.044, 6.797, 17.012], [9.783, 3.283, 16.739], [7.63, 2.394, 14.794], [8.623, 1.593, 22.682], [4.516, 10.341, 22.256], [7.179, 1.591, 21.156], [4.027, 2.275, 15.019], [0.626, 10.299, 18.494], [5.777, 10.457, 18.414], [9.698, 10.976, 17.324], [3.04, 3.342, 20.869], [3.044, 6.84, 20.868], [5.929, 3.13, 18.592], [5.813, 1.593, 22.629], [1.929, 1.59, 21.152], [8.679, 5.115, 16.767], [9.913, 8.492, 18.268], [8.291, 10.342, 20.874], [1.931, 8.591, 21.153], [7.042, 1.508, 19.074], [8.622, 8.588, 22.681], [0.564, 8.592, 22.626], [7.179, 5.091, 21.153], [6.516, 5.084, 19.099], [9.273, 1.491, 15.712], [0.65, 3.486, 18.371], [1.482, 8.34, 13.268], [6.19, 7.927, 14.463], [5.72, 1.597, 16.895], [4.501, 9.881, 16.434], [6.846, 5.706, 12.542], [8.252, 8.572, 17.61], [4.196, 1.03, 13.668], [2.021, 5.446, 14.959], [4.49, 6.672, 17.159], [8.96, 7.936, 12.017], [9.078, 9.53, 12.969], [6.018, 9.453, 15.379], [8.093, 5.578, 14.834], [2.1, 4.035, 12.328], [7.118, 3.846, 17.013], [6.328, 6.164, 14.341], [8.515, 10.49, 14.368], [0.428, 1.416, 14.679], [7.134, 1.346, 13.063], [9.051, 5.979, 13.102]]}, "run_times": ["melt and quench of 2 cells with the learned potential PET-MAD, 64 runs (164 atoms): 2,055 to 5,384 s each on 4 vCPUs (AMD EPYC, Intel Xeon).", "r²SCAN relaxation, 128 runs (164 atoms): 103 to 858 s each on 16 vCPUs (AMD EPYC, Intel Xeon).", "HSE06 single point, 4 runs (164 atoms): 388 to 704 s each on 16 vCPUs (AMD EPYC, Intel Xeon)."]}